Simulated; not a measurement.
{"material": "amorphous Si₇₅N₂₅ at 2.651 g/cm³", "family": "covalent amorphous films", "design": {"base": "Si", "second": "N", "second_percent": 25, "third": null, "third_percent": 0, "fourth": null, "fourth_percent": 0, "packing": 104}, "nominal_atomic_percent": {"N": 25.0, "Si": 75.0}, "method": "One cell of this glass, which learned potentials quenched from the melt and DFT then relaxed. One cell's values scatter about the glass's. Springs hindered gas molecules from forming while it was hot, and where there is Si they also hinder any O from bonding to C or H. The density is an input. So fast a quench leaves far more dangling bonds than a real film has, and the composition may really crystallise or unmix. VASP then calculated the cells in r²SCAN+rVV10 at one k-point, without spin. A cell counts as relaxed if no force is over 0.15 eV/Å. A learned potential proposes how the ions follow a strain or a field, and directions in which it slides are pinned. That can leave one cell's modulus a fifth too high. The moduli are Voigt's averages, an upper bound. Neighbours are counted within 0.4 Å of the sum of their covalent radii but not across four-membered rings, and their means are over the atoms other than hydrogen. The mean bond length averages each kind of bond's median, and leaves out bonds to hydrogen. The formation energy is from the elements' crystals and molecules, whose runs had their own cutoff and k-meshes, with no correction. The electrons' responses are plain r²SCAN's. The spectrum is of independent electrons on a finer mesh, with the empty bands raised by HSE06's shift. The index is at 633 nm, from ε∞ in a finite field, with that spectrum's dispersion. A defect's absorption can pull a cell's index below √ε∞.", "check_against_measurements": {"summary": "Against measurements on deposited films, at their measured densities, this method's mean error, and its root-mean-square error in a change, were: Young's modulus 15% high and 31% (9 cases, and 4 with no value); index 31% high and 76% (10 cases, and 7 with no value); dielectric constant κ 4% low and 23% (13 cases, and 1 with no value). Over amorphous materials of all sorts, they were 1% high and 2% for 50 bond lengths, and 1% high and 13% for 53 coordination numbers. The index did no better than predicting no change. No formation energy or thermal conductivity was compared.", "properties": {"Young's modulus": {"bar": "missed, with an error in a change of 31%, against a bar of 22% and 143% for predicting no change", "least_change_taken_as_resolved": "37%"}, "dielectric constant κ": {"bar": "missed, with an error in a change of 23%, against a bar of 15% and 40% for predicting no change", "least_change_taken_as_resolved": "27%"}, "mean bond length": {"bar": "missed, with an error in a change of 2.7% among films, against a bar of 2% and 22% for predicting no change", "least_change_taken_as_resolved": "4%"}, "mean coordination number": {"bar": "missed, with an error in a change of 13% (15% among films), against a bar of 10% and 69% for predicting no change", "least_change_taken_as_resolved": "17%"}}, "failed": {"refractive index": "an error in a change of 76%, against a bar of 3.5% and 18% for predicting no change"}}, "atoms_in_the_cell": {"N": 26, "Si": 77}, "density_g_per_cm3": 2.651, "youngs_modulus_gpa": 139.851, "mean_coordination": 3.767, "mean_bond_length_angstrom": 2.105, "formation_energy_ev_per_atom": -0.261, "pressure_gpa": 2.88, "bulk_modulus_gpa": 103.394, "shear_modulus_gpa": 54.862, "hse06_gap_between_levels_at_gamma_ev": 0.573, "failures": ["It gave no response to a field. Its ε∞ was very uneven or far too large, as a level in the gap can make it, and is left out."], "structure_from_the_learned_potential": {"cubic_cell_side_angstrom": 11.654, "positions_angstrom": {"N": [[9.639, 9.432, 2.487], [4.636, 6.863, 4.572], [2.19, 6.898, 3.058], [6.316, 8.847, 3.748], [7.505, 8.095, 1.365], [9.673, 6.782, 3.233], [6.93, 6.309, 3.203], [0.463, 10.032, 11.597], [9.617, 8.534, 11.405], [9.079, 2.824, 0.568], [10.483, 4.102, 2.588], [3.366, 9.236, 4.163], [4.495, 7.881, 1.901], [2.22, 7.269, 5.743], [4.233, 5.785, 7.301], [10.018, 0.276, 0.252], [0.116, 2.471, 0.784], [0.375, 5.431, 4.403], [1.637, 3.376, 2.895], [7.58, 3.738, 2.778], [1.162, 3.055, 5.709], [0.902, 5.254, 0.91], [8.681, 5.564, 1.045], [0.008, 8.263, 4.329], [0.056, 7.84, 1.545], [3.14, 4.767, 4.903]], "Si": [[11.336, 8.502, 11.648], [6.846, 10.959, 6.453], [3.649, 0.796, 5.338], [2.063, 11.611, 2.467], [8.814, 2.053, 5.152], [5.829, 9.249, 7.632], [1.462, 6.816, 1.491], [0.528, 7.329, 9.881], [9.965, 0.893, 3.47], [5.348, 10.843, 1.585], [2.713, 5.53, 8.194], [2.102, 10.222, 0.555], [8.325, 11.448, 0.347], [10.533, 11.322, 8.753], [0.745, 0.63, 7.764], [0.383, 3.861, 1.792], [2.66, 3.971, 10.093], [10.327, 7.419, 8.42], [0.32, 9.662, 5.367], [3.674, 7.721, 3.391], [1.029, 1.698, 11.161], [4.694, 2.141, 3.78], [10.786, 4.117, 9.493], [6.818, 0.942, 1.677], [3.507, 9.572, 7.658], [8.687, 9.617, 5.894], [8.699, 9.286, 1.007], [3.92, 10.802, 3.66], [10.244, 1.686, 1.174], [4.36, 7.608, 10.333], [10.515, 9.487, 7.272], [6.911, 0.697, 10.341], [5.837, 2.328, 0.024], [6.651, 4.415, 5.882], [2.834, 2.191, 2.279], [3.278, 8.082, 0.619], [6.211, 4.851, 2.635], [8.932, 3.279, 10.522], [6.028, 8.721, 2.049], [0.757, 2.6, 8.965], [0.331, 11.622, 4.037], [1.138, 6.964, 4.435], [5.932, 2.889, 7.549], [9.049, 4.334, 5.559], [0.803, 5.199, 10.798], [2.529, 9.041, 5.686], [8.751, 1.296, 9.073], [8.884, 10.501, 3.669], [5.491, 10.624, 10.834], [3.428, 2.137, 11.593], [7.658, 1.391, 7.075], [1.333, 1.322, 5.582], [7.48, 5.853, 7.652], [10.372, 5.285, 3.865], [8.948, 4.032, 1.76], [6.295, 7.303, 4.469], [8.658, 7.663, 10.177], [4.747, 4.304, 4.34], [5.457, 5.061, 8.361], [11.345, 11.397, 10.932], [8.249, 6.745, 2.215], [2.878, 0.012, 8.509], [2.02, 3.466, 7.215], [2.548, 7.809, 8.884], [3.342, 11.552, 10.764], [7.271, 7.799, 6.452], [7.988, 5.464, 11.073], [6.509, 10.537, 4.098], [3.863, 1.863, 7.384], [3.6, 6.196, 5.756], [9.746, 5.239, 7.675], [10.694, 8.137, 2.913], [5.964, 4.63, 0.284], [6.399, 8.717, 9.824], [7.104, 2.232, 3.541], [4.467, 5.346, 10.442], [1.591, 4.131, 4.443]]}}, "structure_relaxed_by_dft": {"cubic_cell_side_angstrom": 11.654, "positions_angstrom": {"N": [[9.681, 9.428, 2.447], [4.66, 6.858, 4.581], [2.2, 6.897, 3.052], [6.29, 8.868, 3.749], [7.512, 8.113, 1.376], [9.695, 6.77, 3.224], [6.941, 6.327, 3.224], [0.45, 10.015, 11.61], [9.621, 8.51, 11.386], [9.093, 2.807, 0.575], [10.497, 4.089, 2.585], [3.373, 9.215, 4.174], [4.497, 7.886, 1.896], [2.242, 7.267, 5.744], [4.253, 5.788, 7.321], [10.008, 0.269, 0.227], [0.137, 2.433, 0.786], [0.391, 5.411, 4.411], [1.658, 3.375, 2.892], [7.57, 3.74, 2.785], [1.199, 3.029, 5.714], [0.91, 5.239, 0.898], [8.69, 5.558, 1.042], [0.025, 8.245, 4.316], [0.073, 7.811, 1.521], [3.161, 4.778, 4.888]], "Si": [[11.34, 8.47, 11.626], [6.842, 11.008, 6.434], [3.654, 0.778, 5.394], [2.076, 11.607, 2.5], [8.82, 2.038, 5.144], [5.812, 9.318, 7.646], [1.493, 6.801, 1.477], [0.52, 7.317, 9.843], [9.965, 0.881, 3.457], [5.33, 10.861, 1.554], [2.701, 5.485, 8.159], [2.08, 10.237, 0.593], [8.315, 11.428, 0.306], [10.51, 11.256, 8.746], [0.676, 0.602, 7.738], [0.396, 3.838, 1.785], [2.705, 4.063, 10.084], [10.312, 7.388, 8.393], [0.311, 9.642, 5.361], [3.689, 7.704, 3.397], [1.013, 1.686, 11.097], [4.67, 2.114, 3.795], [10.768, 4.114, 9.502], [6.862, 0.889, 1.708], [3.481, 9.599, 7.671], [8.653, 9.629, 5.865], [8.713, 9.281, 0.984], [3.925, 10.787, 3.702], [10.256, 1.667, 1.175], [4.358, 7.688, 10.333], [10.485, 9.444, 7.249], [6.906, 0.777, 10.324], [5.863, 2.358, 0.092], [6.627, 4.434, 5.924], [2.846, 2.185, 2.266], [3.277, 8.134, 0.625], [6.216, 4.878, 2.641], [8.942, 3.266, 10.527], [6.024, 8.732, 2.043], [0.687, 2.568, 8.928], [0.323, 11.604, 4.039], [1.157, 6.943, 4.442], [5.939, 2.913, 7.659], [9.01, 4.323, 5.526], [0.797, 5.192, 10.783], [2.526, 9.036, 5.688], [8.777, 1.28, 9.046], [8.897, 10.489, 3.631], [5.477, 10.703, 10.798], [3.442, 2.184, 11.568], [7.649, 1.426, 7.083], [1.332, 1.291, 5.586], [7.476, 5.903, 7.675], [10.381, 5.271, 3.871], [8.95, 4.023, 1.766], [6.306, 7.327, 4.481], [8.655, 7.64, 10.166], [4.753, 4.277, 4.34], [5.48, 5.118, 8.439], [11.345, 11.38, 10.919], [8.26, 6.743, 2.215], [2.808, 0.042, 8.526], [2.004, 3.446, 7.259], [2.542, 7.768, 8.865], [3.289, 11.573, 10.767], [7.233, 7.84, 6.469], [7.976, 5.445, 11.073], [6.491, 10.564, 4.069], [3.883, 1.868, 7.43], [3.626, 6.196, 5.765], [9.712, 5.197, 7.66], [10.72, 8.122, 2.889], [5.975, 4.673, 0.312], [6.408, 8.77, 9.834], [7.098, 2.219, 3.541], [4.463, 5.442, 10.534], [1.615, 4.115, 4.452]]}}, "run_times": ["melt and quenches on learned NEPs in LAMMPS, and an anneal on PET-MAD-S 1.6, 6 runs (97 to 103 atoms): 4,538 to 6,012 s each on 4 vCPUs (AMD EPYC).", "r²SCAN+rVV10 relaxation in VASP, 6 runs (97 to 103 atoms): 346 to 953 s each on 16 vCPUs (AMD EPYC, Intel Xeon).", "r²SCAN response to a field in VASP, 4 runs (97 to 103 atoms): 782 to 5,104 s each on 16 vCPUs (AMD EPYC).", "r²SCAN+rVV10 force constants in VASP, 3 runs (97 to 103 atoms): 390 to 863 s each on 16 vCPUs (AMD EPYC, Intel Xeon).", "r²SCAN+rVV10 elastic constants in VASP, 6 runs (97 to 103 atoms): 668 to 1,788 s each on 16 vCPUs (AMD EPYC).", "HSE06 levels in VASP, 4 runs (97 to 103 atoms): 106 to 166 s each on 16 vCPUs (AMD EPYC).", "r²SCAN optical spectrum in VASP, 4 runs (97 to 103 atoms): 375 to 860 s each on 16 vCPUs (AMD EPYC).", "a step, with no result: 10,118 s on 16 vCPUs (AMD EPYC)."]}